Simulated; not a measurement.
{"fragment": "CH3", "formula": "CH3", "covered_by": "Cl*, 6 in the cell, or 5.9 a nm²", "face": "Ru(0001)", "about": "Part of a network of reactions for the thermal atomic layer deposition of Ru on itself. The slab was cut from the crystal at rev-vdW-DF2's lattice (a = 2.711, c = 4.276 Å), and is 6.4 Å thick, with its lowest 50% of atoms held. In rev-vdW-DF2's tests of this slab with Cl, CO and an adatom, a finer k-mesh than the energies' moved an energy of adsorption by up to 0.01 eV (0.5%), a wider cell (where the site was the same) by 0.01 eV (0.6%), and more held layers by 0.07 eV (3.3%), where the percentages are of those energies' mean size.", "method": "Plane-wave PAW DFT in our DFT code. rev-vdW-DF2 made the structures and vibrations, from starts that learned potentials proposed, and r²SCAN+rVV10, optB88-vdW and RPBE are single points on those structures. optB88-vdW is close kin to rev-vdW-DF2, so their agreement shows little. RPBE has no dispersion, so it binds large fragments too weakly, to the slab and to each other. A star marks what is adsorbed. Energies are electronic, with no zero-point energy unless they say so. PET-MAD ran with D3 dispersion. The slab is Ru64, with its lowest 32 atoms held, in a cell of 1.02 nm² by 22.5 Å, with a dipole correction. Its k-mesh is 2×2 shifted for structures and 3×3 shifted for energies, which are extrapolated from a Gaussian smearing of 0.2 eV. Each energy had a search for lower electronic states. rev-vdW-DF2's also tested for a magnet, and the other methods have spin only where it found one. In a bond or a structure the slab's atoms are marked (s) and the layer's (l), and z is from the slab's highest atom under the layer alone. Atoms count as bonded within 1.22 times the sum of their covalent radii plus 0.1 Å, and hollows of different stacking aren't told apart. Wavenumbers are with the slab held still, so by the reduced mass the stretch of a bond to one of its atoms is too low, by up to about half where that atom is much the lighter. The layer is held still too, so the stretch of a heavy atom's bond to one of its light atoms can be several times too low. The layer's copies are spectators, and whatever the equation names is added to them. Every structure has that same count, which stay whole on the slab but are arranged anew, and its energy is taken against the layer alone, as its own search arranged it, which needn't be the lowest way. What is added can squeeze the spectators into the rest of a small cell, which can cost more than on a wide face at this coverage. Only a metal atom that is added, bare or in a complex, may bond to spectators, and not if one of its ligands is their like. Any other bond to one counts as another species, and so as another step. Whether such a layer would form, or last at a process's temperature, isn't tested here.", "the_layer_alone_in_rev-vdW-DF2": {"copies_by_their_bonds": {"Cl to 3 Ru": 4, "Cl to 2 Ru": 2}}, "known_errors": ["Against 9 binding energies of H, O and small molecules on Ru, Rh and Ir, derived from measurements, the mean absolute error was 0.33 eV (29% of the mean size) in rev-vdW-DF2, 0.49 (43%) in r²SCAN+rVV10, 0.33 (29%) in optB88-vdW and 0.29 (25%) in RPBE. In rev-vdW-DF2, all of them were too strong. RPBE's error is mostly that of NH₃ and two alkanes, which it binds too weakly or not at all. In rev-vdW-DF2, 7 differences between them of over 0.2 eV (0.61 on average) were 25% off, and 100% had the right sign. So rev-vdW-DF2 missed our pass mark (0.2 eV and 25%, with differences under 50% off and 85% right in sign). Trends between faces are barely tested. No measured case had a halogen, a precursor or a large ligand, or was on Mo or a compound.", "That check is of clean faces. Among spectators only two values were checked, water's binding among O on Ru and CO's barrier to burning among O on Rh (with 0.44 of a layer, against the measured 0.5), and the mean absolute error was 0.18 eV (20% of the mean size) in rev-vdW-DF2, 0.33 (37%) in r²SCAN+rVV10, 0.18 (21%) in optB88-vdW and 0.27 (30%) in RPBE. These are too few for a pass.", "A lower arrangement may exist. A fragment that is no step's reactant has seldom had such a start.", "Of 161 random states and tops on covered faces, a search twice as long from another seed found one lower by over 0.1 eV for 29 (18%), by 1.12 eV at most, and only a higher one for 25. It found one for 1 of the 2 that had none.", "In 14 random cases with no spin in the narrower cells, VASP's r²SCAN+rVV10 gave the saddles' heights over their two ends within 0.008 eV of this program's on average (1.0% of their mean size), and 0.04 eV at worst."], "search": "The learned potential PET-MAD relaxed 72 starts, and then 32 changes to the lowest. Some were set aside, as it bonded to a spectator (8 starts). Another learned potential relaxed the lowest again. DFT relaxed 5 of the proposed structures.", "reaction": "CH3(g) → CH3*", "its_energy_eV": {"covered": {"rev-vdW-DF2": -2.1, "r²SCAN+rVV10": -1.98, "optB88-vdW": -2.12, "RPBE": -1.47, "range": "0.65 eV, 34% of their mean size (0.14 eV without RPBE)", "signs": "agree"}, "clean": {"rev-vdW-DF2": -2.48, "r²SCAN+rVV10": -2.46, "optB88-vdW": -2.33, "RPBE": -1.78}}, "rise_from_the_clean_face_eV": {"rev-vdW-DF2": 0.39, "r²SCAN+rVV10": 0.49, "optB88-vdW": 0.22, "RPBE": 0.32, "range": "0.27 eV, 76% of their mean size (0.27 eV without RPBE)", "signs": "agree"}, "in_rev-vdW-DF2": {"bonded": "C to 1 Ru", "bonded_on_the_clean_face": "C to 3 Ru", "bonds_to_the_slab_Å": {"C1–Ru(s)": [2.14]}, "own_bonds_Å": {"C1–H2": 1.1, "C1–H3": 1.1, "C1–H4": 1.1}, "bader_charge_e": -0.2, "bader_charges_e": {"C1": -0.23, "H2": 0.01, "H3": 0.01, "H4": 0.01}, "work_function_eV": {"the_layer_alone": 5.26, "with_it": 5.32}, "wavenumbers_cm-1": "132 138 142 434 644 648 1128 1369 1370 2926 3019 3020", "to_the_nearest_spectators_Å": ["H3–Cl(l) 3.15", "H2–Cl(l) 3.15", "H4–Cl(l) 3.16"], "structure_Å": "C1 0.00 0.00 2.16; H2 -0.97 -0.35 2.53; H3 0.19 1.02 2.53; H4 0.79 -0.67 2.53; Ru(s) 0.00 -0.01 0.03; Cl(l) 1.25 3.92 1.93; Cl(l) -4.02 -0.90 1.94; Cl(l) 2.78 -3.05 1.94"}, "run_times": ["a search for a fragment's layers with the learned potential PET-MAD (77 atoms): 969 s on 16 vCPUs (AMD EPYC).", "anneals by molecular dynamics, and relaxations with a learned potential, and not DFT (70 atoms): 92 s on one shared H100.", "relaxations with a learned potential, and not DFT, 2 runs (70 to 74 atoms): 1 to 2 s each on one shared H100.", "rev-vdW-DF2 relaxation of a slab in our DFT code, 9 runs (70 to 74 atoms): 33 to 225 s each on 16 vCPUs (AMD EPYC, Intel Xeon).", "rev-vdW-DF2 single point on a slab in our DFT code, with a search for lower electronic states, 3 runs (70 to 74 atoms): 41 to 298 s each on 16 vCPUs (AMD EPYC, Intel Xeon).", "a search for a fragment's poses with the learned potential PET-MAD (68 atoms): 67 s on 16 vCPUs (AMD EPYC).", "a search for a fragment's poses among spectators with the learned potential PET-MAD (74 atoms): 222 s on 16 vCPUs (Intel Xeon).", "r²SCAN+rVV10 single point on a slab in our DFT code, with a search for lower electronic states, 2 runs (70 to 74 atoms): 159 to 235 s each on 16 vCPUs (Intel Xeon).", "optB88-vdW single point on a slab in our DFT code, with a search for lower electronic states, 2 runs (70 to 74 atoms): 43 to 79 s each on 16 vCPUs (AMD EPYC).", "RPBE single point on a slab in our DFT code, with a search for lower electronic states, 2 runs (70 to 74 atoms): 26 to 44 s each on 16 vCPUs (AMD EPYC).", "rev-vdW-DF2 force constants of an adsorbate by finite differences in our DFT code (74 atoms): 447 s on 16 vCPUs (AMD EPYC)."]}